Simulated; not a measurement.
{"formula": "Sc2NbGa3", "space_group": "Cmmm", "property": "orbital make-up of the electronic states", "method": {"name": "r²SCAN, with Löwdin's projections of the states", "program": "our DFT code", "known_error": "In our tests on 61 crystals, our DFT code and VASP agreed within 0.05 eV on a centre and 1 point on a share nine times in ten, but another choice of orbitals often changes a share by 10 to 60% of itself, and typically moves a centre by 0.1 eV, or by 0.3 for an early metal's d and 0.7 for a metal's p."}, "notes": ["Our DFT code projects the states on free atoms' orbitals, made orthogonal by Löwdin's method, and our own script averages over energy, so counts and shares are approximate.", "A shell's centre is the mean energy of the middle 80% of its filled states, over all its element's atoms, and its marks are the means around their 10% and 90% points. Its count includes its share of the bonds, so a formally empty shell has one too.", "Energies are from the Fermi level, and states are counted down to −17 eV. A shell may have gaps between its marks, so its centre is a mean and needn't be a level. Weight in a distant band can pull a mark far out, and the centre too.", "Densities of states are of both spins, and are converged to about 5%, except beside narrow peaks and in dips. Those at the Fermi level are averaged over about 0.1 eV, so beside a steep edge they take in its tail.", "The rest of the states lies in shells that aren't named, such as most elements' outer s, or in no orbital, as between the atoms. Most metals' empty p shells aren't projected on, so their neighbours' counts and shares take in part of that weight.", "The d shell of Sc is wide enough to take in part of the neighbours' states, so its weight in the filled states and at the Fermi level can be too high."], "caution": "The crystal's structure or ground state is in some doubt; see the notes after the results.", "values": {"filled_shells": {"Sc 3d": {"electrons_per_atom": 1.9, "centre_eV": -1.87, "lower_mark_eV": -5.7, "upper_mark_eV": -0.2}, "Nb 4d": {"electrons_per_atom": 4.4, "centre_eV": -1.93, "lower_mark_eV": -5.2, "upper_mark_eV": -0.4}, "Ga 4s": {"electrons_per_atom": 1.1, "centre_eV": -6.81, "lower_mark_eV": -9.0, "upper_mark_eV": -3.3}, "Ga 4p": {"electrons_per_atom": 2.3, "centre_eV": -2.92, "lower_mark_eV": -7.0, "upper_mark_eV": -0.9}}, "states_at_the_fermi_level_per_eV_per_atom": 0.57, "mean_states_per_eV_per_atom_in_ranges_from_the_fermi_level": {"−1.5 to 0 eV": 0.57, "−0.3 to 0 eV": 0.63, "0 to 0.3 eV": 0.62, "0 to 1.5 eV": 0.64}, "shares_at_the_fermi_level_percent": {"Sc 3d": 48, "Nb 4d": 23, "Ga 4p": 22, "Ga 4s": 3, "the rest": 4}, "states_at_the_fermi_level_per_eV_per_atom_of_its_element": {"Sc 3d": 0.82, "Nb 4d": 0.79, "Ga 4s": 0.033, "Ga 4p": 0.25}}, "structure": {"cell": {"a": 4.204, "b": 12.568, "c": 3.991}, "sites": [["Sc", "4i", 0, 0.3352, 0], ["Nb", "2a", 0, 0, 0], ["Ga", "2c", 0.5, 0, 0.5], ["Ga", "4j", 0, 0.1621, 0.5]], "relaxed_in": "r²SCAN", "starting_structure": "a calculated one from the Alexandria database"}, "ground_state": {"method": "r²SCAN", "program": "our DFT code", "energy_above_hull_meV_per_atom": 122, "magnetic_order": "antiferromagnetic"}, "notes_on_the_results": {"notes": ["Within 1.5 eV of the Fermi level the density of states, per eV and atom and averaged over about 0.1 eV, is highest (0.84) at the upper end of that range. Within 1.5 eV of the Fermi level it is lowest (0.43) at −0.55 eV.", "The remaining notes are on the crystal's structure and ground state.", "Only some starts reach its moments, and DFT often gives such a metal moments that the real one lacks, so this one's may not be real."]}, "run_times": {"this_property": ["Our DFT code, r²SCAN single point with density of states (12 atoms, 405 k-points, 2,601-point k-mesh for the density of states, spin-polarised): 79 s on 16 vCPUs (Intel Xeon)."]}}